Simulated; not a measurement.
{"material": "amorphous SiO₂/largely crystalline HfO₂ with an oxide layer of Ag", "family": "dipole layers between amorphous silica and largely crystalline hafnia", "design": {"dopant": "Ag", "codopant": null, "share": 50}, "added_cations_1e14_per_cm2": {"Ag": 7.26}, "method": "Learned potentials made this structure. NEP89 quenched the two films, and PET-MAD relaxed them, and then, with every mass set to 25 u, melted the middle of the stack at 5000 K, held it at 3200 K for 4.5 ps, cooled it to 1400 K in 9 ps and then to 100 K, and relaxed it. r²SCAN at 500 eV (PAW, Γ point, dipole correction) then relaxed it for up to 12 steps, towards 0.12 eV/Å. Atoms tagged 0 stayed where the potentials put them, and those tagged 2 moved as one body. The undoped stacks' and crystalline oxides' values were calculated beforehand in the DFT code, with the same PAW files. A threshold shift is the vacuum step of a blank, which is the same stack with a layer of HfO₂, less this stack's.", "check_against_measurements": "This method missed its check: for six elements, differences between mean shifts were 0.32 V off, where 0.25 was allowed and predicting no change gives 0.44. That supports a large change's direction, and not its size. The other quantities are unchecked. No measured shift was compared for Ag.", "limits": "There is no silicon channel, gate metal or fixed charge, and the layer was put at the interface by hand. The potentials have no explicit long-range electrostatics. PET-MAD's energies favour large dipoles more than r²SCAN's do, so it probably exaggerates differences between layers. The slab's free faces can set its gap. The melt's height is fixed by an assumed volume for each oxide, which the added thickness mostly repeats.", "note": "This is one small glass. Its step scatters from glass to glass by 0.6 to 1.2 V, depending on the layer, so only the mean of many is a prediction. A state's shares are as the DFT code divides it among the atoms, and another division would give other shares.", "zero_of_the_shifts": "The blank only adds HfO₂ to HfO₂, which should shift nothing, yet its vacuum step lies 0.26 ± 0.05 V from that of the stack with no layer, for an unknown cause. So the zero of these shifts is unsure by about that much, and those from the blank were mostly more negative than the measured ones.", "threshold_shift_of_all_cells_V": {"mean": -0.943, "standard_error": 0.082, "cells": 121, "mean_from_the_stack_with_no_layer": -0.669}, "r2SCAN": {"vacuum_step_hafnia_less_silica_eV": -0.461, "slab_gap_eV": 2.068, "highest_filled_state_shares": {"O": 0.4, "Si": 0.02, "Hf": 0.01, "Ag": 0.58}, "lowest_empty_state_shares": {"O": 0.36, "Si": 0.05, "Hf": 0.01, "Ag": 0.59}, "threshold_shift_V": -0.545, "largest_force_left_eV_per_angstrom": 0.177, "dopants": {"Ag": {"effective_coordination_number": 2.93, "oxygen_bond_angstrom": 2.266, "share_of_its_oxygens_on_Si": 0.72, "share_of_its_oxygens_on_Hf": 0.5}}, "Si_O_Si_bridges": 41, "oxygens_on_one_Si": 14, "O_O_bonds": 0}, "structure_from_the_learned_potentials": {"cell_angstrom": [10.5, 10.5, 28.0], "elements": "O Si O Si O O O O O O Si O Si O O O O Si O Si O O O Si O O Si O O O O Si Si Si O O Si O Si O O O O O O O Si Si Si O Si O Si Si O Si O O O O Si O Si Si O O O O O O Si O O Hf O O Hf Hf Hf Hf O Hf O O Hf O Hf Hf Hf Hf O Hf O O O Hf O O Hf Hf O O O O O O O O O O O Hf Hf O O O O O Hf O Hf Hf O Hf Hf O O O Hf O O O O O O O Hf O O O O O O O Ag Ag Ag Ag O Ag O Ag O Ag O Ag", "tags": "011100111010010010100100011001100000111000110001110100000111101111111011211212222112122221111221122112222122121211212221211211122221121111121211111111111111", "positions_angstrom": [[3.092, 1.121, 7.416], [0.391, 8.293, 11.481], [5.435, 5.72, 9.523], [5.907, 8.941, 10.733], [2.183, 6.984, 5.625], [3.866, 6.94, 7.665], [1.381, 2.263, 9.354], [0.026, 7.158, 10.375], [3.082, 9.916, 17.119], [9.058, 6.115, 8.334], [2.879, 10.048, 10.769], [5.565, 9.463, 7.258], [1.804, 0.98, 8.382], [0.648, 4.777, 9.425], [3.583, 2.873, 5.602], [0.832, 9.074, 6.263], [9.319, 3.1, 10.161], [8.568, 6.41, 6.824], [2.201, 10.234, 9.282], [7.041, 9.083, 7.819], [3.903, 4.361, 7.899], [0.353, 7.732, 12.987], [1.005, 6.893, 7.936], [4.42, 4.039, 6.385], [9.868, 6.897, 5.934], [4.483, 9.691, 10.437], [4.21, 6.631, 15.692], [9.535, 0.22, 5.255], [8.294, 2.97, 7.885], [9.431, 2.986, 13.838], [2.833, 0.824, 11.687], [8.001, 0.454, 5.788], [0.483, 0.132, 5.99], [3.167, 1.306, 5.811], [6.786, 10.088, 5.05], [8.024, 4.979, 6.201], [0.42, 3.345, 10.156], [5.433, 7.543, 11.42], [8.176, 1.926, 13.876], [7.524, 7.674, 7.066], [7.779, 2.079, 5.609], [0.487, 0.898, 7.437], [6.791, 8.775, 9.363], [7.679, 1.39, 15.337], [7.997, 10.326, 7.317], [5.934, 3.531, 6.591], [3.774, 6.914, 6.021], [8.164, 2.258, 9.393], [3.602, 9.423, 15.584], [1.945, 8.826, 11.337], [7.532, 3.424, 6.533], [4.723, 5.056, 12.158], [3.947, 5.738, 8.772], [5.308, 9.598, 5.661], [4.627, 8.132, 5.309], [0.841, 7.464, 6.412], [4.285, 0.281, 5.243], [8.542, 0.744, 9.988], [6.985, 9.747, 11.639], [9.735, 9.422, 11.333], [8.478, 10.445, 11.42], [4.343, 5.45, 5.557], [0.032, 6.228, 9.061], [4.734, 6.134, 10.982], [6.599, 2.335, 9.679], [0.768, 3.425, 11.745], [3.866, 0.108, 14.604], [3.217, 6.136, 10.188], [8.681, 0.78, 12.797], [1.712, 0.873, 5.178], [0.426, 3.46, 13.378], [6.863, 2.638, 13.199], [3.834, 3.08, 20.943], [6.725, 8.349, 17.741], [10.396, 4.895, 18.802], [9.034, 8.326, 22.898], [1.481, 8.325, 17.383], [10.331, 3.075, 22.526], [2.42, 8.328, 21.425], [5.083, 3.076, 22.528], [6.554, 10.076, 21.136], [7.004, 1.26, 17.335], [8.065, 6.699, 17.194], [9.083, 6.575, 20.94], [9.46, 10.041, 18.822], [9.034, 1.328, 22.898], [10.331, 6.575, 22.526], [10.332, 10.075, 22.527], [7.668, 1.326, 21.422], [1.274, 6.81, 14.439], [2.598, 8.262, 19.188], [4.015, 2.99, 18.729], [8.126, 9.958, 17.346], [9.083, 10.074, 20.94], [3.785, 8.328, 22.901], [6.856, 4.9, 17.346], [5.212, 8.496, 19.114], [3.784, 4.832, 22.902], [2.418, 4.829, 21.426], [3.977, 6.687, 18.922], [10.447, 8.148, 18.76], [0.975, 4.826, 22.948], [3.784, 1.329, 22.9], [9.034, 4.827, 22.899], [1.306, 6.578, 21.137], [1.56, 2.538, 14.059], [9.084, 3.076, 20.939], [6.228, 8.325, 22.946], [0.462, 10.078, 17.249], [6.556, 3.075, 21.137], [0.052, 1.279, 19.182], [5.082, 10.075, 22.527], [1.422, 1.324, 17.651], [3.207, 6.155, 14.516], [6.227, 1.325, 22.949], [2.18, 8.632, 15.244], [1.305, 3.076, 21.139], [1.306, 10.078, 21.138], [7.669, 4.826, 21.422], [8.033, 1.314, 19.135], [2.418, 1.327, 21.426], [9.264, 6.486, 18.84], [0.158, 2.706, 17.165], [7.668, 8.326, 21.423], [4.284, 10.23, 18.811], [3.216, 6.758, 17.029], [5.693, 10.127, 17.214], [3.834, 10.077, 20.942], [5.082, 6.575, 22.526], [6.554, 6.575, 21.135], [3.834, 6.579, 20.942], [2.947, 2.56, 17.119], [7.935, 8.335, 19.331], [0.976, 8.326, 22.95], [5.767, 6.374, 18.201], [2.738, 1.243, 19.277], [9.418, 3.087, 18.76], [3.184, 4.83, 19.238], [0.504, 6.93, 16.267], [0.976, 1.325, 22.95], [5.353, 1.396, 18.932], [6.227, 4.825, 22.948], [5.492, 3.485, 17.513], [0.607, 5.004, 13.883], [5.291, 1.358, 13.839], [5.88, 4.24, 14.219], [1.648, 0.286, 13.617], [5.056, 1.148, 8.772], [8.05, 3.212, 17.271], [3.321, 2.919, 12.373], [7.825, 4.87, 19.254], [0.45, 4.641, 16.32], [4.75, 8.201, 15.619], [5.699, 3.469, 11.131], [5.518, 5.673, 15.751], [3.153, 3.674, 15.211]]}, "structure_after_r2SCAN": {"cell_angstrom": [10.5, 10.5, 28.0], "elements": "O Si O Si O O O O O O Si O Si O O O O Si O Si O O O Si O O Si O O O O Si Si Si O O Si O Si O O O O O O O Si Si Si O Si O Si Si O Si O O O O Si O Si Si O O O O O O Si O O Hf O O Hf Hf Hf Hf O Hf O O Hf O Hf Hf Hf Hf O Hf O O O Hf O O Hf Hf O O O O O O O O O O O Hf Hf O O O O O Hf O Hf Hf O Hf Hf O O O Hf O O O O O O O Hf O O O O O O O Ag Ag Ag Ag O Ag O Ag O Ag O Ag", "tags": "011100111010010010100100011001100000111000110001110100000111101111111011211212222112122221111221122112222122121211212221211211122221121111121211111111111111", "positions_angstrom": [[3.092, 1.121, 7.416], [0.433, 8.141, 11.436], [5.485, 5.793, 9.432], [5.937, 9.019, 10.731], [2.183, 6.984, 5.625], [3.866, 6.94, 7.665], [1.495, 2.252, 9.343], [0.024, 6.927, 10.434], [3.895, 10.117, 16.53], [9.058, 6.115, 8.334], [2.81, 9.892, 10.676], [5.565, 9.463, 7.258], [1.804, 0.98, 8.382], [0.681, 4.696, 9.222], [3.583, 2.873, 5.602], [0.832, 9.074, 6.263], [9.443, 3.008, 10.149], [8.568, 6.41, 6.824], [2.198, 10.156, 9.175], [7.041, 9.083, 7.819], [3.903, 4.361, 7.899], [0.479, 7.735, 12.988], [1.005, 6.893, 7.936], [4.42, 4.039, 6.385], [9.868, 6.897, 5.934], [4.481, 9.744, 10.467], [4.889, 6.959, 15.072], [9.535, 0.22, 5.255], [8.294, 2.97, 7.885], [9.919, 3.027, 13.655], [2.473, 0.6, 11.617], [8.001, 0.454, 5.788], [0.483, 0.132, 5.99], [3.167, 1.306, 5.811], [6.786, 10.088, 5.05], [8.024, 4.979, 6.201], [0.529, 3.348, 10.102], [5.488, 7.6, 11.388], [8.623, 2.076, 13.497], [7.524, 7.674, 7.066], [7.779, 2.079, 5.609], [0.487, 0.898, 7.437], [6.796, 8.799, 9.36], [8.064, 1.49, 14.887], [7.997, 10.326, 7.317], [5.934, 3.531, 6.591], [3.774, 6.914, 6.021], [8.287, 2.18, 9.35], [4.1, 9.67, 14.913], [1.99, 8.563, 11.116], [7.532, 3.424, 6.533], [5.036, 5.064, 12.064], [3.947, 5.738, 8.772], [5.308, 9.598, 5.661], [4.627, 8.132, 5.309], [0.841, 7.464, 6.412], [4.285, 0.281, 5.243], [8.726, 0.638, 9.778], [7.075, 9.848, 11.564], [9.768, 9.248, 11.188], [8.626, 10.395, 11.236], [4.343, 5.45, 5.557], [0.041, 6.163, 9.025], [4.859, 6.168, 10.929], [6.737, 2.15, 9.754], [1.044, 3.57, 11.608], [4.215, 0.42, 13.978], [3.291, 6.079, 10.23], [9.009, 0.87, 12.464], [1.712, 0.873, 5.178], [0.9, 3.56, 13.268], [7.391, 2.922, 12.832], [4.77, 3.33, 20.428], [7.643, 8.545, 17.315], [11.284, 5.076, 18.361], [9.971, 8.576, 22.382], [2.331, 8.6, 17.002], [11.268, 3.325, 22.011], [3.356, 8.577, 20.91], [6.02, 3.325, 22.012], [7.491, 10.325, 20.62], [7.814, 1.356, 16.886], [8.965, 6.942, 16.667], [10.02, 6.824, 20.425], [10.346, 10.316, 18.356], [9.97, 1.578, 22.382], [11.268, 6.824, 22.01], [11.269, 10.324, 22.011], [8.605, 1.575, 20.907], [1.723, 6.873, 14.268], [3.558, 8.559, 18.694], [4.792, 3.277, 18.231], [9.029, 10.181, 16.86], [10.02, 10.324, 20.425], [4.722, 8.578, 22.386], [7.722, 5.188, 16.82], [6.109, 8.747, 18.702], [4.721, 5.082, 22.386], [3.355, 5.078, 20.911], [4.913, 6.938, 18.416], [11.381, 8.456, 18.417], [1.912, 5.076, 22.433], [4.721, 1.578, 22.385], [9.971, 5.077, 22.383], [2.243, 6.827, 20.622], [2.07, 2.617, 13.833], [10.021, 3.326, 20.424], [7.164, 8.574, 22.43], [1.3, 10.342, 16.784], [7.493, 3.325, 20.622], [0.91, 1.587, 18.678], [6.019, 10.324, 22.012], [2.178, 1.645, 17.101], [3.705, 6.344, 14.137], [7.164, 1.575, 22.433], [2.649, 8.845, 14.795], [2.242, 3.326, 20.623], [2.242, 10.327, 20.622], [8.606, 5.075, 20.907], [8.892, 1.504, 18.693], [3.355, 1.577, 20.911], [10.254, 6.73, 18.266], [0.866, 2.989, 16.616], [8.605, 8.576, 20.907], [5.105, 10.415, 18.234], [4.116, 7.152, 16.543], [6.538, 10.19, 16.715], [4.77, 10.327, 20.427], [6.019, 6.825, 22.011], [7.491, 6.825, 20.62], [4.771, 6.828, 20.426], [3.702, 2.932, 16.587], [8.888, 8.564, 18.837], [1.913, 8.576, 22.434], [6.709, 6.707, 17.706], [3.59, 1.463, 18.718], [10.19, 3.332, 18.222], [3.926, 5.136, 18.769], [1.278, 7.019, 16.212], [1.913, 1.575, 22.435], [6.146, 1.683, 18.159], [7.164, 5.074, 22.433], [6.1, 4.214, 17.2], [1.093, 5.077, 13.803], [5.751, 1.666, 13.453], [6.702, 4.586, 13.873], [1.612, 0.384, 13.752], [4.852, 1.401, 9.01], [8.662, 3.353, 16.814], [3.538, 2.462, 11.855], [8.751, 5.137, 18.686], [2.372, 4.926, 16.605], [5.244, 8.514, 14.696], [5.842, 3.523, 10.947], [6.278, 6.13, 15.181], [3.974, 3.791, 14.384]]}, "run_times": ["melt and quench of 2 cells with the learned potential PET-MAD, 64 runs (156 atoms): 2,082 to 5,046 s each on 4 vCPUs (AMD EPYC, Intel Xeon).", "r²SCAN relaxation, 124 runs (156 atoms): 103 to 966 s each on 16 vCPUs (AMD EPYC, Intel Xeon).", "HSE06 single point, 4 runs (156 atoms): 426 to 676 s each on 16 vCPUs (AMD EPYC, Intel Xeon)."]}